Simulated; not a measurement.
{"formula": "La3Pt2Ga3", "space_group": "Cmcm", "property": "Bader charges", "method": {"name": "r²SCAN, with Bader's analysis of the density", "program": "our DFT code", "known_error": "In our tests on over 100 crystals, our DFT code's and VASP's mean charges of an element differed by 0.01 e in the median, and by about 0.3 e at most, in perchlorates, where our DFT code's match a calculation with all the electrons."}, "notes": ["Sites are numbered by element in the order of the structure's list, and are given only where an element's atoms differ by 0.05 e or more.", "A Bader charge is not an oxidation state: in a salt it's usually smaller, and in an alloy it also counts how the atoms share the space.", "Our own script averages the atoms' charges, and gives any maximum of the density on a bond between two like atoms of a non-metal or metalloid to those atoms.", "Electrons between the atoms, as in an electride, count as an atom's unless the density has a maximum there.", "The values leave out spin–orbit coupling."], "caution": "The crystal's structure or ground state is in some doubt; see the notes after the results.", "structure": {"cell": {"a": 4.317, "b": 11.356, "c": 15.96}, "sites": [["La", "4c", 0, 0.087, 0.25], ["La", "8f", 0, 0.3561, 0.093], ["Pt", "8f", 0, 0.3445, 0.6195], ["Ga", "4c", 0, 0.7995, 0.25], ["Ga", "8f", 0, 0.0761, 0.0536]], "relaxed_in": "r²SCAN", "starting_structure": "a calculated one from the Alexandria database"}, "values": {"mean_charges_e": {"La": 1.51, "Pt": -1.54, "Ga": -0.48}, "charges_of_unlike_sites_e": {"La1": 1.45, "La2": 1.54, "Ga1": -0.71, "Ga2": -0.37}, "mean_basin_volumes_Å3": {"La": 23.4, "Pt": 28.2, "Ga": 22.9}}, "ground_state": {"method": "r²SCAN", "program": "our DFT code", "energy_above_hull_meV_per_atom": 52, "magnetic_order": "none"}, "notes_on_the_results": {"notes": ["The remaining notes are on the crystal's structure and ground state.", "The crystal's relaxation moved far from the starting structure."]}, "run_times": {"this_property": ["Our DFT code, r²SCAN single point with Bader charges (16 atoms, 288 k-points): 31 s on 16 vCPUs (Intel Xeon)."]}}